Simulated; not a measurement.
{"formula": "LaAgSnTe3", "space_group": "Cmcm", "property": "Mössbauer parameters", "of": {"nucleus": "119Sn"}, "method": {"name": "r²SCAN+rVV10", "program": "dft", "known_error": "In our tests its isomer shifts missed 27 measured ones by 0.12 mm/s on average, and its splittings were typically a quarter off, and too large for tin(II)."}, "notes": ["The parameters are for atoms at rest. Velocities are for the γ ray of 23.87 keV. The splitting has the sign of eQVzz, for the excited level's tabulated quadrupole moment Q of −132 mb (Stone, IAEA, INDC(NDS)-0833, 2021).", "The isomer shift is against CaSnO₃ or SnO₂, from the density at the nucleus by a straight line that is fitted to the measured shifts of 27 sites. How well it ranks similar crystals hasn't been tested.", "Spin–orbit coupling is left out, which can move the gradients at and beside Sn and Te. In our tests it moved some heavy elements' by next to nothing, and Bi's in Bi₂Se₃ by over half.", "The remaining notes are on the crystal's structure and ground state.", "r²SCAN+rVV10 puts Cu's and Ag's filled d levels too high, so such a compound's gap is typically 0.6 to 1.1 eV too narrow, and can close."], "structure": {"cell": {"a": 4.4, "b": 14.668, "c": 11.617}, "sites": [["Ag", "4c", 0, 0.477, 0.25], ["La", "4a", 0, 0, 0], ["Sn", "4c", 0, 0.7688, 0.25], ["Te", "4c", 0, 0.0984, 0.25], ["Te", "8f", 0, 0.3496, 0.0704]], "relaxed_in": "r²SCAN+rVV10", "starting_structure": "a calculated one from the Open Quantum Materials Database"}, "values": {"sites": {"Sn": {"isomer_shift_mm_per_s": 3.75, "quadrupole_splitting_mm_per_s": 0.37, "Vzz_1e21_V_per_m2": -4.4, "asymmetry": 0.28, "Vzz_axis": "along a"}}}, "ground_state": {"method": "r²SCAN+rVV10", "program": "dft", "energy_above_hull_meV_per_atom": 88, "magnetic_order": "none"}, "notes_on_the_results": {"notes": ["By Löwdin's projections, Sn's valence shell holds 1.94 s and 1.75 p electrons, of which the p orbital along the axis of Vzz holds 0.62 electrons, and the two across it 0.57 each on average. These counts move charge from anions to cations, so they compare only between sites with like neighbours, and to about 0.03 electron. In our tests an imbalance of under 0.2 electron followed the gradient poorly. In a few test crystals an s electron was worth about +3.6 mm/s of shift, and a p electron −0.4."]}, "run_times": {"this_property": ["r²SCAN+rVV10 single point with electric field gradients (12 atoms, 120 k-points): 34 s on 4 vCPUs (AMD EPYC).", "r²SCAN+rVV10 single point (12 atoms, 120 k-points): 49 s on 4 vCPUs (AMD EPYC).", "Together these used 5.5 vCPU-minutes."]}}